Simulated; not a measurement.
{"formula": "Na3CmF8", "space_group": "I4/mmm", "property": "orbital make-up of the electronic states", "method": {"name": "r²SCAN, with Löwdin's projections of the states", "program": "our DFT code", "known_error": "In our tests on 61 crystals, our DFT code and VASP agreed within 0.05 eV on a centre and 1 point on a share nine times in ten, but another choice of orbitals often changes a share by 10 to 60% of itself, and typically moves a centre by 0.1 eV, or by 0.3 for an early metal's d and 0.7 for a metal's p."}, "notes": ["Our DFT code projects the states on free atoms' orbitals, made orthogonal by Löwdin's method, and our own script averages over energy, so counts and shares are approximate.", "A shell's centre is the mean energy of the middle 80% of its filled states, over all its element's atoms, and its marks are the means around their 10% and 90% points. Its count includes its share of the bonds, so a formally empty shell has one too.", "What a shell has below the lowest energy that is counted, as in the 2s bands of N, O and F, is left out, so its count can be short.", "Energies are from the Fermi level, and states are counted down to −12 eV. A shell may have gaps between its marks, so its centre is a mean and needn't be a level. Weight in a distant band can pull a mark far out, and the centre too.", "In reality the 5f states of Cm are much changed by spin–orbit coupling and by correlation, which are left out, so their figures are only a rough guide.", "Densities of states are of both spins, and are converged to about 5%, except beside narrow peaks and in dips. Those at the Fermi level are averaged over about 0.1 eV, so beside a steep edge they take in its tail.", "The rest of the states lies in shells that aren't named, such as most elements' outer s, or in no orbital, as between the atoms. Most metals' empty p shells aren't projected on, so their neighbours' counts and shares take in part of that weight.", "The d shell of Cm is wide enough to take in part of the neighbours' states, so its weight in the filled states and at the Fermi level can be too high.", "The remaining notes are on the crystal's structure and ground state.", "Nearly all the compounds of Cm from which the hull is built are copies of like elements' compounds, so a missing competing phase is likelier than usual.", "A partly filled 5f shell has several states in r²SCAN, and a calculation can end in one that is up to 0.1 eV per atom above the lowest, with another gap and another ranking of the magnetic orders.", "The ground state's moments on curium are the spins alone, without the orbital moments that spin–orbit coupling brings. The real moments on curium, and their order, may be quite different, or they may vanish.", "r²SCAN can choose the wrong magnetic order in a metal."], "caution": "The crystal's structure or ground state is in some doubt; see the notes after the results.", "structure": {"cell": {"a": 5.358, "c": 10.841}, "sites": [["Na", "2a", 0, 0, 0], ["Na", "4d", 0, 0.5, 0.25], ["Cm", "2b", 0, 0, 0.5], ["F", "16m", 0.2355, 0.2355, 0.3818]], "relaxed_in": "r²SCAN", "starting_structure": "a calculated one, made by putting other elements into a structure from the Materials Project or the Crystallography Open Database, with its cell estimated from like compounds, by learned potentials and a fit to DFT's volumes"}, "values": {"filled_shells": {"Cm 6d": {"electrons_per_atom": 1.2, "centre_eV": -3.0, "lower_mark_eV": -3.3, "upper_mark_eV": -2.5}, "Cm 5f": {"electrons_per_atom": 6.5, "centre_eV": -1.94, "lower_mark_eV": -3.1, "upper_mark_eV": -0.4}, "F 2p": {"electrons_per_atom": 5.5, "centre_eV": -1.85, "lower_mark_eV": -3.1, "upper_mark_eV": -0.7}}, "states_at_the_fermi_level_per_eV_per_atom": 0.43, "mean_states_per_eV_per_atom_in_ranges_from_the_fermi_level": {"−1.5 to 0 eV": 1.19, "−0.3 to 0 eV": 0.51, "0 to 0.3 eV": 0.28, "0 to 1.5 eV": 0.11}, "shares_at_the_fermi_level_percent": {"F 2p": 59, "Cm 5f": 39, "the rest": 2}, "states_at_the_fermi_level_per_eV_per_atom_of_its_element": {"Cm 6d": 0.002, "Cm 5f": 2.02, "F 2p": 0.38}}, "ground_state": {"method": "r²SCAN", "program": "our DFT code", "energy_above_hull_meV_per_atom": 0, "magnetic_order": "ferromagnetic", "kind_of_order_is_decided_in_this_method": false}, "notes_on_the_results": {"notes": ["Within 1.5 eV of the Fermi level the density of states, per eV and atom and averaged over about 0.1 eV, is highest (1.78) at −1.30 eV. It stays above half of that from −2.03 to −0.53 eV, which reaches beyond those 1.5 eV. Within 1.5 eV of the Fermi level it is lowest (0.000) at the upper end of that range.", "The remaining notes are on the crystal's structure and ground state.", "The magnetic order is undecided, since the lowest states are too close to rank with confidence.", "The ground state's Fermi level lies about 0.2 eV below a gap of about 0.6 eV, with 1 hole between them for every 12 atoms. r²SCAN puts the filled 5f levels of curium too high and the empty ones too low, which can close a gap, and then makes its magnetic order unreliable. Such salts are usually insulators, so the real crystal may well have a gap."]}, "run_times": {"this_property": ["Our DFT code, r²SCAN single point with density of states (12 atoms, 8×8×8 k-mesh, 14×14×14 k-mesh for the density of states, spin-polarised): 54 s on 16 vCPUs (Intel Xeon)."]}}